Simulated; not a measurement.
{"formula": "Mo3MnB3", "space_group": "Cmcm", "property": "relaxed structure and formation energy", "method": {"name": "r²SCAN", "program": "dft", "known_error": "On magnetic metals in our tests, it missed measured formation enthalpies by 0.08 eV per atom and volumes by 2% on average. Its competing phases and elements may have used any of our builds. Put on one zero, their energies agreed within 0.13 meV per atom in nine of ten, but about one magnetic run in fifty ended in another state."}, "notes": ["A learned potential took the relaxation's first steps, and DFT finished it. No distortion of lower symmetry was looked for, except any that an order of spins or orbitals brings, so the crystal may be unstable against one.", "The hull is built from a list of measured and predicted phases of these elements, in the same method. Most of those were relaxed by a learned potential and then loosely by DFT, which in a few left the potential's cell as it was.", "In our tests the cohesive energies of 22 transition metals missed by 0.4 eV per atom on average, and a compound carries its elements' errors in proportion.", "The states at the Fermi level are averaged over about 0.1 eV.", "A label such as Mo1 counts that element's sites, in the structure's order.", "The formation energy is relative to bcc Mo, antiferromagnetic δ-Mn (lower in r²SCAN than its usual form) and α-rhombohedral B.", "Our list of phases has no other structure of this formula, so none was compared.", "A non-collinear magnetic order, of which none was calculated, may be lower.", "r²SCAN can give a metal moments that are too large, or that the real one lacks, and can choose the wrong order."], "caution": "Some of these results are doubtful; see the notes after them.", "values": {"formation_energy_eV_per_atom": -0.454, "energy_above_hull_meV_per_atom": 53, "cohesive_energy_eV_per_atom": 5.98, "band_gap_eV": 0.0, "states_at_fermi_level_per_eV_per_atom": 0.41, "unenhanced_sommerfeld_coefficient_mJ_per_K2_per_mol_of_atoms": 0.96, "density_g_per_cm3": 8.51, "volume_Å3_per_atom": 10.46, "magnetic_order": "ferromagnetic", "kind_of_order_is_decided_in_this_method": false, "net_moment_μB_per_formula_unit": 1.98, "dimensions_of_bonding": 3, "is_polar": false, "nearest_neighbours_Å": {"B–B": 1.85, "Mn–B": 2.12, "Mo–B": 2.31}, "neighbours": {"Mo1": "7 B (4 at 2.34, 2 at 2.36 and 1 at 2.49 Å), 2 Mn at 2.73 Å and 8 Mo (4 at 2.85, 2 at 2.90 and 2 at 3.15 Å)", "Mo2": "6 B (2 at 2.31, 2 at 2.32 and 2 at 2.55 Å), 3 Mn (2 at 2.64 and 1 at 2.77 Å) and 8 Mo at 2.85 to 3.15 Å", "Mn": "4 B at 2.12 Å and 8 Mo (4 at 2.64, 2 at 2.73 and 2 at 2.77 Å)", "B1": "2 B at 1.85 Å (114° apart) and 7 Mo (4 at 2.31, 2 at 2.36 and 1 at 2.49 Å)", "B2": "1 B at 1.85 Å, 2 Mn at 2.12 Å and 6 Mo (2 at 2.32, 2 at 2.34 and 2 at 2.55 Å)"}, "shortest_distances_of_other_pairs_Å": {"Mn–Mn": 3.15}, "lowest_mixture_of_other_formulas": [{"formula": "Mo2MnB2", "space_group": "P4/mbm", "share_of_atoms": 0.714, "formation_energy_eV_per_atom": -0.499, "structure_is_from": "the Materials Project"}, {"formula": "MoB", "space_group": "I4_1/amd", "share_of_atoms": 0.286, "formation_energy_eV_per_atom": -0.525, "structure_is_from": "the Materials Project"}], "energy_above_that_mixture_meV_per_atom": 53}, "structure": {"cell": {"a": 3.152, "b": 8.504, "c": 10.929}, "sites": [["Mo", "4c", 0, 0.0058, 0.25], ["Mo", "8f", 0, 0.2942, 0.1088], ["Mn", "4a", 0, 0, 0], ["B", "4c", 0, 0.7129, 0.25], ["B", "8f", 0, 0.4059, 0.6077]], "relaxed_in": "r²SCAN", "before_relaxation": {"source": "a guess, made by putting other elements into another crystal's structure, and relaxing or resizing it with learned potentials", "space_group": "Cmcm", "cell": {"a": 3.158, "b": 8.554, "c": 10.954}, "sites": [["Mo", "4c", 0, 0.0065, 0.25], ["Mo", "8f", 0, 0.2939, 0.1081], ["Mn", "4a", 0, 0, 0], ["B", "4c", 0, 0.7137, 0.25], ["B", "8f", 0, 0.4047, 0.6088]]}}, "notes_on_the_results": {"notes": ["The relaxed crystal is itself among the listed phases, one built by analogy with a form of Mo₃NiB₃.", "The magnetic order is undecided, since the lowest states are too close to rank with confidence."]}, "run_times": {"relaxation_and_ground_state": ["The learned potential PET-OMat, first guess at the structure, which DFT may not use (14 atoms): 7 s on 4 vCPUs (AMD EPYC).", "r²SCAN single point, 2 runs (14 atoms): 12 s (324 k-points, light settings) and 14 s (80 k-points, spin-polarised) on 4 vCPUs (AMD EPYC).", "r²SCAN single point, 21 runs (spin-polarised): from 6 s (14 atoms, 324 k-points, light settings) to 75 s (56 atoms, 96 k-points, light settings) on 16 vCPUs, summing to 7.7 min.", "r²SCAN relaxation, 3 runs (spin-polarised): from 17 s (28 atoms, 144 k-points, 7 steps) to 38 s (28 atoms, 324 k-points, 5 steps) on 16 vCPUs (AMD EPYC), summing to 75 s.", "r²SCAN single point with band energies (14 atoms, 648 k-points, bands at 269 k-points, spin-polarised): 28 s on 16 vCPUs (AMD EPYC).", "Together these used 2.6 vCPU-hours."]}}